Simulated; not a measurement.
{"formula": "Na2HgMnBr6", "space_group": "R3", "property": "orbital make-up of the electronic states", "method": {"name": "r²SCAN+U+rVV10 (U = 1.7 eV on Mn), with Löwdin's projections of the states", "program": "our DFT code", "known_error": "In our tests on eleven compounds of Cr to Ni, VASP's U, which acts on other orbitals than our DFT code's, gave the d states 1 to 9 points more of the valence edge, in one made the lowest empty state another band's, and moved the d states' centre up by up to 0.4 eV and the anion's p down by up to 0.6 in the five where those were compared, while another choice of orbitals often changes a share by 10 to 60% of itself."}, "notes": ["Our DFT code projects the states on free atoms' orbitals, made orthogonal by Löwdin's method, and our own script averages over energy, so counts and shares are approximate.", "A shell's centre is the mean energy of the middle 80% of its filled states, over all its element's atoms, and its marks are the means around their 10% and 90% points. Its count includes its share of the bonds, so a formally empty shell has one too.", "Energies are from the valence-band top, and states are counted down to −12 eV, or −17 for Hg 5d and Br 4p. A shell may have gaps between its marks, so its centre is a mean and needn't be a level. Weight in a distant band can pull a mark far out, and the centre too.", "The U lowers the filled states of the shell that it acts on and raises the empty ones, so these figures depend on its size.", "The shares of the highest filled and the lowest empty state are means over any states that are degenerate with them. Those within 0.3 eV can differ, since a flatter band nearby can outweigh that state.", "These states are calculated without spin–orbit coupling, which would split Br 4p and Hg 5d.", "The remaining notes are on the crystal's structure and ground state.", "In our tests on five chlorides and bromides, the gap in r²SCAN with a U was up to 1.5 eV too narrow.", "r²SCAN+U+rVV10 can choose the wrong magnetic order, or give one to a crystal that really has none."], "caution": "Some of these results are doubtful; see the notes after them.", "structure": {"cell": {"a": 7.139, "c": 18.875}, "sites": [["Na", "3a", 0, 0, 0], ["Na", "3a", 0, 0, 0.4939], ["Hg", "3a", 0, 0, 0.1995], ["Mn", "3a", 0, 0, 0.6954], ["Br", "9b", -0.0018, 0.3686, 0.4343], ["Br", "9b", 0.0431, 0.6866, 0.2702]], "relaxed_in": "r²SCAN+U+rVV10 (U = 1.7 eV on Mn)", "starting_structure": "a calculated one from the Alexandria database"}, "values": {"filled_shells": {"Hg 5d": {"electrons_per_atom": 10.0, "centre_eV": -5.9, "lower_mark_eV": -6.1, "upper_mark_eV": -4.8}, "Mn 3d": {"electrons_per_atom": 5.2, "centre_eV": -3.33, "lower_mark_eV": -4.0, "upper_mark_eV": -1.2}, "Br 4p": {"electrons_per_atom": 5.6, "centre_eV": -1.8, "lower_mark_eV": -3.7, "upper_mark_eV": -0.7}}, "shares_within_0.3_eV_of_the_valence_band_top_percent": {"Br 4p": 78, "Mn 3d": 16, "Hg 5d": 4, "the rest": 2}, "shares_within_0.3_eV_of_the_conduction_band_bottom_percent": {"Br 4p": 32, "Mn 3d": 1, "the rest": 67}, "shares_of_the_highest_filled_state_percent": {"Br 4p": 78, "Mn 3d": 16, "Hg 5d": 5, "the rest": 1}, "shares_of_the_lowest_empty_state_percent": {"Br 4p": 28, "the rest": 72}}, "ground_state": {"method": "r²SCAN+U+rVV10", "program": "our DFT code", "energy_above_hull_meV_per_atom": 47, "magnetic_order": "antiferromagnetic"}, "notes_on_the_results": {"notes": ["The rest of the states lies in shells that aren't named, such as most elements' outer s, or in no orbital, as between the atoms. At the conduction-band bottom it is so large that the named shells are a poor description. Most metals' empty p shells aren't projected on, so their neighbours' counts and shares take in part of that weight."]}, "run_times": {"this_property": ["Our DFT code, r²SCAN+U+rVV10 single point with density of states (20 atoms, 48 k-points, 384-point k-mesh for the density of states, spin-polarised): 6.3 min on 16 vCPUs (Intel Xeon)."]}}